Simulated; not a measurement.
{"formula": "Nb2SiTe4", "space_group": "P2_1/c", "property": "point defect", "of": {"defect": "interstitial H"}, "method": {"name": "HSE06 supercell at one k-point, with the atoms held where r²SCAN+rVV10 left them after a search in PBEsol, and corrected for its size", "program": "VASP 6.6.1, with our DFT code for the band gap and the permittivities, our DFT code for the step to the valence-band top, and pydefect 0.10.1 for the correction", "known_error": "This sort of defect wasn't checked systematically, but donors' levels deeper than 0.1 eV were 0.3 eV from measured ones on average, and anion vacancies' 0.5 eV. Any check of this hybrid's levels against measurement, here or in the notes, used r²SCAN's step from the supercell's highest filled level to the valence-band top. None was repeated with the hybrid's own step, which is used here. That step is calculated in our DFT code, and is taken to be the same in VASP."}, "notes": ["Only its likeliest places were calculated, so a lower one may have been missed. Only the nearest neighbours are listed, so longer bonds may be left out."], "caution": "Some of these results are doubtful; see the notes after them.", "values": {"host_band_gap_eV": 0.38, "stable_charges": [1, 0], "transition_levels": [{"charges": "+1/0", "above_valence_band_eV": 0.14, "below_conduction_band_eV": 0.23}]}, "structure": {"cell": {"a": 6.36, "b": 7.924, "c": 15.003, "beta": 106.88}, "sites": [["Nb", "4e", 0.1466, 0.0367, 0.2497], ["Nb", "4e", 0.3536, 0.7124, 0.2501], ["Si", "4e", 0.2499, 0.1255, 0.7503], ["Te", "4e", 0.0631, 0.2347, 0.881], ["Te", "4e", 0.1156, 0.733, 0.8808], ["Te", "4e", 0.3845, 0.5176, 0.6188], ["Te", "4e", 0.4362, 0.017, 0.6193]], "relaxed_in": "r²SCAN+rVV10", "starting_structure": "a calculated one from the Materials Project"}, "ground_state": {"method": "r²SCAN+rVV10", "program": "our DFT code", "energy_above_hull_meV_per_atom": 0, "magnetic_order": "none"}, "notes_on_the_results": {"notes": ["Charges from +1 to −1 were calculated, in a supercell of 56 atoms whose images lie 10.2 Å apart. There, at one mean-value k-point, away from Γ, VASP relaxed 15 defect structures with PBEsol, and then, with r²SCAN+rVV10, the best at each charge that the defect held. A relaxation stops, often at its first step in the second functional, once it is predicted to gain under 4 meV more in the first or 8 meV in the second, and that gain is counted. One that runs out of steps may have up to 50 meV left. The size correction (after Kumagai and Oba) uses a static permittivity of 9 to 23 by axis, from our DFT code's perturbation theory with r²SCAN. That functional gives this crystal a direct gap of only 0.41 eV, so the permittivity is a rough one, from a coarse k-mesh that avoids the points of high symmetry.", "VASP then ran HSE06 on three of the defect's structures and on the perfect cell, with the atoms held. Those are the states that were stable in r²SCAN or might become so, and the hybrid hasn't tested any other charge. The valence-band top is the perfect cell's highest level, moved by HSE06's own step from its k-point to the true top, and the gap of 0.4 eV is HSE06's by our DFT code. These values leave out spin–orbit coupling, which hardly changes the ground state's gap. The step from the perfect cell's highest filled level to the valence-band top is 0.38 eV, by two HSE06 runs in our DFT code on r²SCAN+rVV10's structures: the perfect supercell at its one k-point, and the crystal's own cell on a k-mesh. Having only one k-point shifts that level, usually downwards through the exact exchange, and counting the step from it cancels that error.", "As the Fermi level rises through the gap, the defect's charge goes from +1 to 0. (+1/0) lies 0.14 eV above the valence-band top and 0.23 eV below the conduction-band bottom. No negative state was found to be stable in the gap (though the crossing (0/−1) lies only 0.09 eV inside the conduction band).", "Counting from the valence-band top, the study from r²SCAN+rVV10's energies, in the same gap, has (+1/0) at 0.16 eV.", "At a charge of +1, it has 1 Si at 1.69 Å and 2 Nb at 1.90 to 1.96 Å. At a charge of 0, with one unpaired electron and 74% of the atoms' spin on eight Nb, it has 1 Si at 1.69 Å and 2 Nb at 1.90 to 1.97 Å.", "The remaining notes are on the crystal's structure and ground state.", "The ground state's band edges weren't searched for again with spin–orbit coupling, so its gap with that may be too wide.", "In r²SCAN+rVV10, a gap as narrow as this crystal's is often half the real one, or less."]}, "run_times": {"this_property": ["Our DFT code, r²SCAN single point (28 atoms, 18 k-points): 20 s on 4 vCPUs (AMD EPYC).", "Our DFT code, r²SCAN single point (28 atoms, 60 k-points): 23 s on 16 vCPUs (AMD EPYC).", "Our DFT code, r²SCAN single point with band energies, 2 runs (28 atoms, 36 k-points): 29 s (bands at 26 k-points) and 50 s (bands at 92 k-points) on 16 vCPUs (AMD EPYC).", "Our DFT code, HSE06 single point with band energies, 3 runs (28 atoms, 16 k-points): from 5.5 min (bands at 3 k-points) to 8.8 min (bands at 9 k-points) on 32 vCPUs (AMD EPYC), summing to 23 min.", "Our DFT code, HSE06 single point (28 atoms, 16 k-points): 3.8 min on 32 vCPUs (AMD EPYC).", "Our DFT code, r²SCAN single point with band energies (28 atoms, 30 k-points, bands at 4 k-points): 14 s on 16 vCPUs (AMD EPYC).", "Our DFT code, r²SCAN DFPT permittivity and Born charges with their ground state (28 atoms, 18 k-points): 17 min on 16 vCPUs (AMD EPYC).", "Our DFT code, r²SCAN DFPT Γ-point phonons with their ground state (28 atoms, 18 k-points): 2.8 h on 16 vCPUs (AMD EPYC).", "pydefect, finite-size charge corrections, 17 runs: 2 to 4 s each on 4 vCPUs, summing to 52 s.", "Our DFT code, HSE06 single point of the perfect supercell for the step to the valence-band top (56 atoms, 1 k-point): 58 s on 16 vCPUs (Intel Xeon).", "Our DFT code, HSE06 single point with band edges for the step to the valence-band top (28 atoms, 32 k-points): 1.8 min on 16 vCPUs (Intel Xeon).", "Its runs, timed or not, include those on the perfect crystal, and the semilocal search for the defect's structures."]}}